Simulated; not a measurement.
{"material": "amorphous Sn₄₀Zn₂₉Al₁₈Ga₁₃ oxide", "family": "amorphous oxide semiconductors", "design": {"base": "Sn", "second": "Ga", "second_percent": 13, "third": "Al", "third_percent": 18, "fourth": "Zn", "fourth_percent": 29}, "nominal_atomic_percent": {"Al": 7.05, "Ga": 5.09, "O": 60.86, "Sn": 15.66, "Zn": 11.35}, "method": "One cell of this glass, which learned potentials quenched from the melt and DFT then relaxed. One cell's values scatter about the glass's. Springs kept the hot anions from pairing. So fast a quench leaves more disorder than a real glass has, and the composition may really crystallise or unmix. VASP then calculated the cells in r²SCAN+rVV10 at one k-point, without spin. A cell counts as relaxed if no force is over 0.15 eV/Å. A learned potential proposes how the ions follow a strain or a field, and directions in which it slides are pinned. That can leave one cell's modulus a fifth too high. The moduli are Voigt's averages, an upper bound. Neighbours are counted within 1.32 times the cation's usual distance to its three nearest anions, and their means are over the cations. The mean bond length averages each kind of bond's median. The formation energy is from the elements' crystals and molecules, whose runs had their own cutoff and k-meshes, with no correction. The electrons' responses are plain r²SCAN's. ε∞ is from our DFT code, by perturbation theory on a 3×3×3 mesh, with the cells as VASP had relaxed them. The ions' part of κ is VASP's, with Born charges from a finite field at one k-point. The spectrum is VASP's, of independent electrons on a 3×3×3 mesh, with the empty bands raised by HSE06's shift. Tauc's line is fitted where α is 30,000 to 200,000 per cm, and no gap is given where it ends well below the cells' lowest transitions. The index is at 633 nm, from our DFT code's ε∞, with that spectrum's dispersion.", "check_against_measurements": {"summary": "Against measurements on dense films and bulk glasses of oxides and oxynitrides, this method's mean error, and its root-mean-square error in a change, were: density 1% low and 5% (45 cases); Young's modulus 18% low and 21% (29 cases); index 1% high and 3% (34 cases); dielectric constant κ 3% low and 37% (76 cases); Tauc gap 13% low and 23% (31 cases, and 1 with no value). Over amorphous materials of all sorts, they were 1% high and 2% for 50 bond lengths, and 1% high and 13% for 53 coordination numbers. No formation energy or thermal conductivity was compared. Those cases had ε∞ from VASP's finite field at one k-point, so the index and κ with our DFT code's ε∞ haven't been compared with measurements.", "properties": {"density": {"bar": "met", "least_change_taken_as_resolved": "12%"}, "Young's modulus": {"bar": "missed, with an error in a change of 21% (23% among films), against a bar of 11% and 64% for predicting no change", "least_change_taken_as_resolved": "26%"}, "refractive index": {"bar": "missed, with an error in a change of 4.1% among films, against a bar of 3.5% and 19% for predicting no change", "least_change_taken_as_resolved": "7%"}, "dielectric constant κ": {"bar": "missed, with an error in a change of 37% (45% among films), against a bar of 15% and 90% for predicting no change", "least_change_taken_as_resolved": "57%"}, "mean bond length": {"bar": "missed, with an error in a change of 2.7% among films, against a bar of 2% and 22% for predicting no change", "least_change_taken_as_resolved": "4%"}, "mean coordination number": {"bar": "missed, with an error in a change of 13% (15% among films), against a bar of 10% and 69% for predicting no change", "least_change_taken_as_resolved": "17%"}}}, "atoms_in_the_cell": {"Al": 7, "Ga": 5, "O": 59, "Sn": 15, "Zn": 11}, "density_g_per_cm3": 5.788, "youngs_modulus_gpa": 122.891, "mean_coordination": 5.053, "mean_bond_length_angstrom": 1.984, "formation_energy_ev_per_atom": -2.01, "static_dielectric_constant": 15.705, "refractive_index": 2.017, "bulk_modulus_gpa": 133.578, "shear_modulus_gpa": 45.628, "electronic_dielectric_constant": 3.922, "hse06_gap_between_levels_at_gamma_ev": 2.681, "failures": [], "structure_from_the_learned_potential": {"cubic_cell_side_angstrom": 10.47, "positions_angstrom": {"Al": [[0.857, 9.992, 9.464], [1.584, 0.187, 6.327], [4.282, 4.633, 2.661], [8.557, 3.257, 8.398], [5.535, 7.797, 2.343], [5.497, 5.528, 5.266], [2.004, 7.448, 5.811]], "Ga": [[9.774, 1.664, 0.474], [2.123, 7.972, 2.603], [4.889, 6.709, 7.764], [0.244, 5.745, 3.723], [4.819, 8.007, 4.859]], "O": [[7.709, 9.483, 0.006], [9.968, 9.252, 8.522], [7.024, 1.496, 3.707], [10.391, 8.105, 2.598], [2.438, 7.258, 0.965], [9.197, 6.365, 4.549], [5.563, 1.264, 8.337], [5.525, 3.639, 1.724], [3.269, 3.078, 8.894], [6.639, 4.421, 4.532], [6.394, 6.709, 9.436], [2.498, 9.633, 10.078], [1.078, 4.21, 4.366], [9.004, 3.046, 4.618], [8.667, 8.982, 5.579], [5.538, 3.83, 9.615], [7.16, 3.471, 7.282], [0.235, 2.901, 10.009], [3.621, 6.346, 9.106], [6.145, 6.951, 3.971], [1.609, 6.999, 4.105], [1.413, 0.681, 8.188], [4.008, 8.176, 3.243], [5.256, 6.159, 1.61], [8.008, 5.246, 1.676], [4.872, 8.909, 0.959], [10.384, 10.374, 0.472], [5.732, 9.536, 5.328], [5.2, 1.147, 0.48], [8.022, 1.777, 1.043], [0.113, 2.163, 2.184], [1.177, 8.99, 5.861], [10.073, 3.557, 7.419], [4.571, 4.883, 6.816], [0.637, 5.474, 9.54], [6.192, 6.755, 6.425], [2.046, 2.978, 6.545], [0.41, 5.114, 1.989], [8.568, 1.493, 8.778], [4.038, 5.398, 4.263], [3.703, 7.511, 6.189], [7.122, 8.877, 2.64], [4.605, 0.598, 3.1], [9.136, 7.346, 0.249], [1.629, 1.2, 4.659], [10.313, 0.899, 6.238], [1.47, 5.999, 6.573], [3.084, 4.423, 1.241], [2.618, 1.723, 0.957], [2.098, 9.805, 2.5], [8.847, 6.741, 7.772], [3.453, 0.253, 6.241], [4.69, 8.627, 8.336], [7.209, 9.39, 7.867], [3.39, 3.112, 3.392], [5.112, 2.362, 5.791], [7.514, 0.833, 6.065], [9.221, 10.426, 3.189], [8.304, 4.421, 9.732]], "Sn": [[3.719, 8.066, 10.057], [7.457, 10.044, 4.315], [3.673, 1.543, 4.579], [7.145, 2.709, 5.385], [8.014, 7.965, 9.127], [3.618, 0.043, 1.409], [8.985, 9.063, 1.519], [6.501, 5.152, 0.322], [0.275, 2.786, 5.515], [9.67, 5.387, 0.454], [8.872, 10.467, 7.325], [5.089, 3.164, 7.732], [1.357, 2.703, 8.423], [4.092, 2.894, 0.288], [5.292, 10.152, 7.206]], "Zn": [[7.694, 5.729, 3.49], [0.048, 5.877, 7.756], [0.714, 0.493, 2.965], [10.198, 8.54, 4.472], [6.97, 0.78, 9.957], [2.279, 5.6, 10.448], [8.075, 7.119, 6.068], [2.698, 4.728, 5.601], [6.104, 1.794, 2.097], [8.787, 2.07, 2.904], [1.649, 3.358, 2.333]]}}, "structure_relaxed_by_dft": {"cubic_cell_side_angstrom": 10.453, "positions_angstrom": {"Al": [[0.863, 9.969, 9.45], [1.587, 0.189, 6.332], [4.292, 4.639, 2.648], [8.532, 3.248, 8.382], [5.527, 7.788, 2.338], [5.492, 5.526, 5.244], [1.996, 7.426, 5.82]], "Ga": [[9.754, 1.659, 0.465], [2.103, 7.962, 2.595], [4.85, 6.689, 7.729], [0.249, 5.736, 3.707], [4.8, 8.019, 4.847]], "O": [[7.705, 9.477, 0.014], [9.962, 9.229, 8.508], [7.019, 1.504, 3.698], [10.388, 8.069, 2.596], [2.444, 7.236, 0.958], [9.186, 6.358, 4.55], [5.545, 1.263, 8.332], [5.53, 3.632, 1.716], [3.261, 3.076, 8.882], [6.631, 4.415, 4.518], [6.379, 6.703, 9.457], [2.505, 9.604, 10.056], [1.077, 4.192, 4.348], [8.99, 3.059, 4.622], [8.66, 8.975, 5.575], [5.531, 3.823, 9.593], [7.138, 3.46, 7.275], [0.22, 2.934, 10.006], [3.608, 6.316, 9.09], [6.128, 6.944, 3.965], [1.616, 6.985, 4.115], [1.409, 0.7, 8.193], [3.99, 8.175, 3.224], [5.256, 6.146, 1.612], [8.013, 5.197, 1.686], [4.881, 8.896, 0.957], [10.37, 10.35, 0.473], [5.731, 9.539, 5.318], [5.174, 1.139, 0.469], [7.993, 1.806, 1.033], [0.101, 2.172, 2.18], [1.179, 8.971, 5.876], [10.044, 3.561, 7.401], [4.56, 4.869, 6.788], [0.631, 5.472, 9.498], [6.181, 6.741, 6.415], [2.045, 2.976, 6.543], [0.426, 5.1, 1.971], [8.571, 1.49, 8.771], [4.033, 5.405, 4.242], [3.696, 7.495, 6.19], [7.111, 8.854, 2.638], [4.602, 0.591, 3.092], [9.107, 7.311, 0.264], [1.634, 1.2, 4.658], [10.304, 0.899, 6.234], [1.473, 5.971, 6.572], [3.091, 4.421, 1.239], [2.6, 1.726, 0.957], [2.08, 9.803, 2.496], [8.812, 6.727, 7.762], [3.449, 0.247, 6.24], [4.678, 8.608, 8.327], [7.193, 9.384, 7.867], [3.406, 3.111, 3.389], [5.106, 2.352, 5.785], [7.515, 0.843, 6.06], [9.207, 10.399, 3.173], [8.279, 4.406, 9.711]], "Sn": [[3.739, 8.034, 10.048], [7.459, 10.04, 4.305], [3.674, 1.538, 4.57], [7.134, 2.709, 5.378], [7.99, 7.947, 9.121], [3.606, 0.04, 1.402], [8.978, 9.036, 1.522], [6.502, 5.126, 0.328], [0.281, 2.776, 5.502], [9.663, 5.354, 0.438], [8.863, 10.444, 7.315], [5.071, 3.159, 7.72], [1.348, 2.727, 8.422], [4.082, 2.889, 0.29], [5.284, 10.134, 7.2]], "Zn": [[7.685, 5.741, 3.479], [0.008, 5.816, 7.707], [0.693, 0.504, 2.973], [10.199, 8.52, 4.479], [6.944, 0.775, 9.93], [2.264, 5.578, 10.421], [8.055, 7.115, 6.053], [2.699, 4.71, 5.576], [6.106, 1.778, 2.079], [8.755, 2.157, 2.881], [1.655, 3.349, 2.329]]}}, "run_times": ["r²SCAN response to a field in our DFT code, 4 runs (97 to 102 atoms): 24 to 28 s each on one H100."]}